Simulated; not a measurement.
{"material": "amorphous Ge₁₉Te₄₄S₃₇", "nominal_atomic_percent": {"Ge": 19.0, "S": 37.0, "Te": 44.0}, "how_its_cells_were_made": "A learned potential (a NEP) cooled 6 melts of about 100 atoms (starting temperature 1200 K) at 0.7 K/ps, under 0.3 GPa, and another, PET-MAD, annealed them. VASP, in r²SCAN+rVV10 without spin, then relaxed each glass's atoms and volume at 0 K. The melts were cooled under a load, which was chosen to bring six trial glasses near their measured densities. So fast a quench leaves more disorder than a real glass has, and the composition may really crystallise or unmix.", "caution": "Some of these results are doubtful; see the notes after them.", "cell": "Number 3 of 6. One cell's values scatter about the glass's.", "atoms_in_the_cell": {"Ge": 19, "S": 37, "Te": 44}, "structure": {"method": "A learned potential's quench, last relaxed in r²SCAN+rVV10 by our DFT code.", "cubic_cell_side_angstrom": 14.792, "positions_angstrom": {"Ge": [[9.94, 4.3, 9.69], [8.23, 2.74, 1.09], [10.14, 14.16, 8.84], [9.43, 8.3, 2.96], [6.63, 1.74, 4.08], [13.25, 0.48, 3.58], [7.99, 14.01, 6.13], [4.78, 5.3, 11.88], [7.77, 6.76, 10.94], [8.57, 7.86, 5.95], [6.43, 5.01, 5.36], [7.65, 3.52, 12.2], [12.74, 3.43, 9.12], [9.28, 11.09, 7.38], [0.77, 2.06, 4.47], [12.74, 0.53, 11.01], [11.31, 13.23, 5.72], [7.74, 5.51, 2.0], [3.46, 3.15, 4.88]], "S": [[9.52, 6.48, 9.55], [13.84, 1.51, 9.31], [14.72, 10.56, 6.76], [10.5, 0.52, 10.69], [7.13, 6.42, 6.93], [11.0, 11.06, 5.99], [2.69, 5.39, 11.1], [4.73, 2.46, 3.2], [11.72, 4.07, 11.02], [10.89, 9.84, 2.31], [8.33, 0.36, 8.0], [1.7, 3.94, 3.72], [9.81, 12.0, 9.36], [7.74, 3.2, 5.36], [5.44, 3.17, 12.27], [7.87, 9.21, 4.32], [8.9, 8.98, 7.89], [2.33, 1.56, 5.99], [11.9, 14.39, 7.52], [8.49, 7.4, 1.11], [8.31, 5.57, 12.78], [13.43, 2.16, 5.1], [7.73, 0.93, 2.32], [6.55, 4.16, 0.68], [13.4, 13.24, 11.34], [0.55, 0.59, 2.79], [13.23, 13.27, 4.61], [10.91, 3.55, 7.81], [8.11, 3.1, 10.05], [6.07, 14.73, 5.27], [4.42, 4.56, 6.28], [14.45, 4.64, 8.41], [7.42, 11.91, 6.5], [9.46, 4.12, 2.37], [9.63, 14.19, 4.61], [6.2, 6.16, 3.5], [5.82, 6.11, 10.05]], "Te": [[1.77, 8.96, 9.62], [14.0, 9.37, 4.75], [10.95, 11.39, 13.43], [5.5, 9.48, 0.94], [13.97, 11.59, 1.57], [13.45, 14.45, 14.63], [0.5, 10.5, 12.63], [5.38, 9.71, 9.89], [12.74, 7.11, 12.66], [0.66, 6.45, 0.32], [2.35, 7.41, 2.34], [9.45, 11.24, 0.91], [2.66, 8.12, 13.1], [2.93, 7.46, 7.74], [6.34, 12.78, 14.46], [3.33, 13.04, 2.4], [13.47, 6.68, 7.52], [1.81, 3.83, 14.79], [1.36, 12.48, 6.36], [10.56, 6.71, 4.67], [13.06, 6.21, 2.17], [4.95, 6.72, 14.06], [9.06, 1.83, 13.63], [11.8, 5.44, 14.63], [2.44, 0.43, 11.17], [1.16, 3.71, 12.16], [11.53, 0.34, 1.66], [13.73, 8.51, 9.49], [14.64, 12.81, 9.18], [5.65, 12.5, 10.24], [2.61, 0.02, 13.86], [5.28, 11.29, 3.11], [0.7, 7.05, 4.5], [3.73, 9.2, 5.56], [3.17, 10.48, 14.36], [1.35, 11.16, 3.16], [13.84, 9.35, 14.69], [10.67, 9.0, 12.04], [5.23, 0.51, 14.47], [13.18, 1.99, 13.11], [7.57, 9.25, 11.65], [2.37, 12.58, 10.33], [7.66, 12.79, 12.05], [3.84, 11.43, 7.08]]}}, "density": {"method": "The volume that VASP's r²SCAN+rVV10 gave after the learned potential's quench.", "known_error": "It was about 4% under the measured density in 32 chalcogenide glasses and films.", "g_per_cm3": 4.2}, "thermal_conductivity": {"method": "Calculated by the harmonic theory of Allen and Feldman, in r²SCAN+rVV10 without spin, by our plane-wave PAW DFT code. That relaxed the cell's atoms again at its volume, to 0.003 eV/Å, and found its force constants by perturbation theory, at 300 eV and Γ. They were interpolated to 4×4×4 wavevectors, with the long-ranged forces of the Born charges. A mode's diffusivity sums its couplings to the others by the heat flux, and we gave that sum's delta function a Gaussian's standard deviation of 0.43 meV, which is four spacings of the lower half of the modes. The modes have Bose–Einstein statistics, and the structure is frozen at every temperature. Anharmonicity, the long free paths of sound waves, any electrons' heat and a film's interfaces are left out.", "known_error": "It usually reads low, and it failed its check on changes. For about 35 chalcogenide glasses and films at room temperature, it gave a median of about 0.75 of the measured value, and 0.6 to 1.15 for eight in ten. Most bulk selenides read about 0.7, as did Ge₂Sb₂Te₅, the best-measured film, while one laboratory's films and two Te-rich glasses mostly read high. It followed the changes among bulk Ge–Ga–Se glasses, but among like tellurides it did worse than assuming none. Other temperatures are unchecked, and many such glasses soften or crystallise below 600 K.", "at_300_k_w_per_m_k": 0.128, "along_x_y_and_z_at_300_k_w_per_m_k": [0.129, 0.14, 0.115], "by_temperature_w_per_m_k": {"100 K": 0.113, "150 K": 0.121, "200 K": 0.125, "250 K": 0.127, "300 K": 0.128, "400 K": 0.129, "500 K": 0.13, "600 K": 0.131}}, "dielectric_response": {"method": "Perturbation theory in r²SCAN+rVV10 by our DFT code, on one shifted k-point, with the ions' part from the harmonic modes at Γ. One soft mode can dominate that part in a cell.", "known_error": "These weren't checked against measurements, and defect levels in a quenched cell's gap can inflate them. In 99 chalcogenide cells the electronic constant was a median 6% above that of a method in VASP, and the static one 9%. In this cell, the program warned that the k-points may be too few for this response.", "electronic_dielectric_constant": 9.14, "static_dielectric_constant": 13.9, "mean_born_charges_e": {"Ge": 2.7, "S": -1.51, "Te": 0.11}}, "notes_on_the_results": {"caution": ["Some or all of this glass's cells have partly unmixed, into domains about as wide as a cell. So the values can depend on the cell's size, and needn't be a uniform glass's. "]}, "run_times": ["r²SCAN+rVV10 relaxation, perturbation theory with a field and Allen–Feldman sums in our DFT code (100 atoms): 1,010 s on 16 vCPUs (AMD EPYC)."]}